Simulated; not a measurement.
{"step": "Co(Me-amd)* + H* → Co* + HMe-amd*", "abbreviations": {"HMe-amd": "N,N'-dimethylacetamidine, C4H10N2", "Me-amd": "N,N'-dimethylacetamidinate, C4H9N2"}, "face": "CoSi(100)", "about": "Part of a network of reactions for the thermal atomic layer deposition of CoSi on itself. The slab was cut from the crystal at rev-vdW-DF2's lattice (a = 4.419 Å), and is 7.5 Å thick, with its lowest 50% of atoms held and Co and Si outermost. In rev-vdW-DF2 it had the lowest surface energy, by only 1 to 3%, of 29 endings of 6 low-index faces that aren't polar, each in its smallest cell, at chemical potentials midway between those of the film's equilibria with its two neighbouring solids. In rev-vdW-DF2's tests of this slab with Cl, CO and an adatom, a finer k-mesh than the energies' moved an energy of adsorption by up to 0.008 eV (0.5%), a wider cell (where the site was the same) by 0.005 eV (0.3%), and more held layers by 0.01 eV (0.7%), where the percentages are of those energies' mean size. The clean slab has no moment in rev-vdW-DF2, but r²SCAN+rVV10 has a magnetic state that is 20 meV an atom lower, which isn't used.", "method": "Plane-wave PAW DFT in our DFT code. rev-vdW-DF2 made the structures and vibrations, from starts that learned potentials proposed, and r²SCAN+rVV10, optB88-vdW and RPBE are single points on those structures. optB88-vdW is close kin to rev-vdW-DF2, so their agreement shows little, and RPBE has no dispersion, so it binds large fragments too weakly. A star marks what is adsorbed. Each fragment is alone in its cell on a clean face, where a film that grows is crowded and rough. Energies are electronic, with no zero-point energy unless they say so. The slab is Co48Si48, with its lowest 48 atoms held, in a cell of 1.17 nm² by 25 Å, with a dipole correction. Its k-mesh is 2×2 shifted for structures and 3×3 for energies, which are extrapolated from a Gaussian smearing of 0.2 eV. Each energy had a search for lower electronic states. rev-vdW-DF2's also tested for a magnet, and the other methods have spin only where it found one. Wavenumbers are with the slab held still, so by the reduced mass the stretch of a bond to one of its atoms is too low, by up to about half where that atom is much the lighter. Reactants and products are each at their lowest found, and apart, from runs that aren't among those timed here. Atoms count as bonded within 1.22 times the sum of their covalent radii plus 0.1 Å, and hollows of different stacking aren't told apart.", "search": "The learned potential PET-MAD began 64 scans, and refined the lowest. Another learned potential climbed from 32 copies of the lowest tops. DFT tried 2 of the lowest paths, and a lower one may exist. Moves between sites and conformers are taken to be faster than the step. One calculator jumped between all these structures, which is the likely cause of any warning on its trajectory's energy.", "known_errors": ["Against 15 barriers of small molecules on Ru, Rh, Ir and NiAl, derived from measurements (three are those of functionals that match molecular beams, one of them RPBE), the mean absolute error was 0.41 eV (46% of the mean size) in rev-vdW-DF2, 0.50 (55%) in r²SCAN+rVV10, 0.35 (39%) in optB88-vdW and 0.16 (18%) in RPBE. On average rev-vdW-DF2 put the 7 from the gas 0.56 eV (77%) too low, the 5 splittings on the surface 0.29 eV (31%) too low and the 3 recombinations 0.28 eV (22%) too high. In rev-vdW-DF2, 29 differences between them of over 0.2 eV (0.87 on average) were 58% off, and 86% had the right sign. So rev-vdW-DF2 missed our pass mark (0.2 eV and 25%, with differences under 50% off and 85% right in sign). RPBE met it. Trends between faces are barely tested. No measured case had a halogen, a precursor or a large ligand, or was on Mo or a silicide.", "In all 26 whole reactions that were checked against tabulated enthalpies (of metal halides, carbonyls and RuO₄), all four methods put the way from the gaseous precursor to the film too far uphill, by a mean 1.6 to 1.9 eV a molecule (47% to 57% of the mean size). Their spread doesn't show this error, and how it's shared among the steps is unknown.", "A random 162 steps were searched again on PET-MAD alone, about three times as hard and from another seed. In rev-vdW-DF2 its top was over 0.1 eV lower (about 14% of a typical barrier) in 24, and that much higher in 11. Only 10 of the lower ones were converged saddles that lead to the products, and those were at most 0.5 eV lower.", "As a test of the program alone, VASP made r²SCAN+rVV10 single points on the same structures for 1099 steps of smaller fragments without spin. Its barriers differed from our DFT code's by a mean 0.004 eV (0.6% of their mean size), and by at most 0.03."], "outcome": "The top is a saddle that was converged on DFT's forces, with a negative curvature along its mode. DFT relaxations from its two sides gave the structures before and after it. Those could stop at 0.05 eV/Å, so either may be a shelf and no true minimum. It's the highest point of a path of several stages, not all of which DFT followed.", "top_above_the_reactants_eV": {"rev-vdW-DF2": 1.61, "r²SCAN+rVV10": 1.71, "optB88-vdW": 1.72, "RPBE": 1.74, "range": "0.13 eV, 8% of their mean size (0.11 eV without RPBE)"}, "reaction_energy_eV": {"rev-vdW-DF2": 0.8, "r²SCAN+rVV10": 0.92, "optB88-vdW": 0.82, "RPBE": 0.87, "range": "0.12 eV, 14% of their mean size (0.12 eV without RPBE)", "signs": "agree"}, "rates": {"about": "By transition-state theory, at kT/h over the highest in free energy of the top and the two sides, with no tunnelling, diffusion or count of equivalent paths. Where two fragments meet, a constant is per site, and is to be multiplied by both coverages. The adsorbate's atoms vibrate harmonically on a rigid slab, with imaginary modes and those under 50 cm⁻¹ raised to that, which understates the entropy of what is loosely bound.", "°C": [200, 300, 400], "forward": {"rev-vdW-DF2_zero_point_change_to_the_top_eV": -0.1, "rev-vdW-DF2_prefactor_over_the_top_at_300_°C_per_s": "1.1e+13", "log10_rate_constant_per_s": {"rev-vdW-DF2": [-3.2, -0.3, 1.8], "r²SCAN+rVV10": [-4.2, -1.2, 1.0], "optB88-vdW": [-4.4, -1.3, 0.9], "RPBE": [-4.5, -1.4, 0.8], "range": [1.3, 1.1, 1.0], "range_without_RPBE": [1.2, 1.0, 0.9]}}, "backward": {"rev-vdW-DF2_zero_point_change_to_the_top_eV": -0.22, "rev-vdW-DF2_prefactor_over_the_top_at_300_°C_per_s": "1.4e+13", "log10_rate_constant_per_s": {"rev-vdW-DF2": [6.8, 8.0, 8.8], "r²SCAN+rVV10": [6.9, 8.1, 8.9], "optB88-vdW": [5.8, 7.2, 8.1], "RPBE": [6.1, 7.4, 8.3], "range": [1.1, 0.9, 0.8], "range_without_RPBE": [1.1, 0.9, 0.8]}}}, "in_rev-vdW-DF2": {"apart": {"Co(Me-amd)*": "Co to 3 Co and 2 Si; N to 1 Co; N to 1 Si", "H*": "H to 1 Co and 1 Si", "Co*": "Co to 3 Co and 2 Si", "HMe-amd*": "N to 1 Si; C to 1 Co; N to 1 Co"}, "along_the_path": {"before": {"eV_against_the_top_on_the_structures_mesh": -0.72, "parting_Co1–N12_Å": 1.87, "forming_N12–H17_Å": 2.87, "bonded": "Co to 3 Co and 2 Si; N to 1 Co; H to 1 Co and 1 Si"}, "top": {"eV_against_the_top_on_the_structures_mesh": 0.0, "parting_Co1–N12_Å": 2.03, "forming_N12–H17_Å": 1.55, "bonded": "Co to 3 Co and 2 Si; N to 1 Co; H to 1 Co"}, "after": {"eV_against_the_top_on_the_structures_mesh": -0.93, "parting_Co1–N12_Å": 1.99, "forming_N12–H17_Å": 1.03, "bonded": "Co to 3 Co and 2 Si; N to 1 Co"}}, "at_the_top": {"bonds_to_the_slab_Å": {"Co1–Si(s)": [2.18, 2.24], "Co1–Co(s)": [2.57, 2.6, 2.63], "N6–Co(s)": [1.96], "H17–Co(s)": [1.78]}, "own_bonds_Å": {"Co1–N6": 2.21, "C2–N6": 1.48, "Co1–C7": 2.09, "N6–C7": 1.36, "C7–C8": 1.51, "Co1–N12": 2.03, "C7–N12": 1.36, "N12–C13": 1.46}, "bader_charge_e": -0.4, "bader_charges_e": {"Co1": -0.03, "C2": 0.3, "N6": -1.05, "C7": 0.8, "C8": 0.02, "N12": -1.03, "C13": 0.33}, "work_function_eV": {"clean": 4.79, "with_it": 3.54}, "d_band_centre_of_the_bonded_atoms_when_clean_eV": -1.2, "largest_move_of_a_slab_atom_Å": 0.22, "wavenumbers_cm-1": "1186i 72 77 93 113 149 172 175 194 204 220 244 261 301 336 359 419 500 507 580 680 771 876 939 994 1016 1069 1080 1094 1115 1120 1335 1351 1360 1394 1406 1421 1429 1433 1444 1455 1461 2901 2919 2936 2958 2978 2982 3020 3027 3061", "structure_Å": "Co1 0.00 0.00 1.15; C2 -2.33 -1.91 2.75; H3 -2.15 -2.44 3.69; H4 -3.02 -2.52 2.15; H5 -2.82 -0.94 2.97; N6 -1.06 -1.73 2.00; C7 0.00 -1.32 2.76; C8 -0.16 -0.96 4.22; H9 -0.09 -1.86 4.85; H10 -1.12 -0.48 4.41; H11 0.64 -0.27 4.53; N12 1.21 -1.29 2.14; C13 2.39 -1.09 2.97; H14 2.40 -1.78 3.84; H15 2.49 -0.05 3.33; H16 3.29 -1.31 2.37; H17 1.43 -2.16 0.88; Co(s) -1.60 0.31 -0.85; Si(s) 0.57 -0.67 -0.85; Si(s) 0.02 2.00 0.14; Co(s) -0.96 -2.22 0.11; Co(s) 2.14 0.89 -0.03; Co(s) 1.59 -2.77 -0.79"}}, "doubts": ["Some of these results are doubtful; see the notes after them."], "notes_on_the_results": {"doubts": ["Co(Me-amd)* has a moment, but r²SCAN+rVV10 would make the whole slab a magnet. So that method ran without spin, and its energy includes rev-vdW-DF2's change with spin, of -0.04 eV.", "Co* has a moment, but r²SCAN+rVV10 would make the whole slab a magnet. So that method ran without spin, and its energy includes rev-vdW-DF2's change with spin, of -0.08 eV."]}, "run_times": ["a search for a fragment's poses with the learned potential PET-MAD (112 atoms): 1,343 s on 16 vCPUs (Intel Xeon).", "a search for a step's saddles with the learned potential PET-MAD (113 atoms): 8,285 s on 16 vCPUs (Intel Xeon).", "rev-vdW-DF2 search for a saddle and its ends in our DFT code, with the learned potential PET-MAD choosing the steps (113 atoms): 964 s on 16 vCPUs (AMD EPYC).", "rev-vdW-DF2 relaxation of a slab in our DFT code (96 atoms): 26 s on 16 vCPUs (AMD EPYC).", "rev-vdW-DF2 single point on a slab in our DFT code, with a search for lower electronic states, 3 runs (96 to 113 atoms): 18 to 3,151 s each on 16 vCPUs (AMD EPYC, Intel Xeon).", "r²SCAN+rVV10 single point on a slab in our DFT code, with a search for lower electronic states, 2 runs (96 to 113 atoms): 173 to 193 s each on 16 vCPUs (AMD EPYC).", "optB88-vdW single point on a slab in our DFT code, with a search for lower electronic states, 2 runs (96 to 113 atoms): 42 to 152 s each on 16 vCPUs (AMD EPYC, Intel Xeon).", "RPBE single point on a slab in our DFT code, with a search for lower electronic states, 2 runs (96 to 113 atoms): 36 to 67 s each on 16 vCPUs (AMD EPYC, Intel Xeon).", "searches for saddles and their ends with a learned potential, and not DFT (113 atoms): 11 s on one shared H100.", "rev-vdW-DF2 force constants of an adsorbate by finite differences in our DFT code, 3 runs (113 atoms): 618 to 2,498 s each on 16 vCPUs (AMD EPYC, Intel Xeon)."]}